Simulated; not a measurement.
{"material": "amorphous Sn₅₂In₃₈Zn₁₀ oxide", "nominal_atomic_percent": {"In": 14.02, "O": 63.1, "Sn": 19.19, "Zn": 3.69}, "how_its_cells_were_made": "The learned potential PET-MAD-S 1.6 cooled 6 melts of about 99 atoms (starting temperature 3400 to 3900 K) at 75 to 260 K/ps, with its pressure corrected to DFT's, to 45% of their starting temperature, and then to 300 K in a few ps. VASP, in r²SCAN+rVV10 without spin, then relaxed each glass's atoms and volume at 0 K. Springs kept the hot anions from pairing. So fast a quench leaves more disorder than a real glass has, and the composition may really crystallise or unmix.", "cell": "Number 1 of 6. One cell's values scatter about the glass's.", "atoms_in_the_cell": {"In": 14, "O": 63, "Sn": 19, "Zn": 4}, "structure": {"method": "A learned potential's quench, last relaxed in r²SCAN+rVV10 by our DFT code.", "cubic_cell_side_angstrom": 10.838, "positions_angstrom": {"In": [[1.61, 4.23, 4.36], [9.11, 5.31, 3.59], [1.2, 9.77, 7.87], [6.3, 4.68, 1.06], [2.13, 8.17, 4.49], [9.18, 6.08, 0.28], [4.34, 5.45, 3.71], [9.7, 9.5, 0.11], [2.78, 1.76, 9.56], [1.15, 3.89, 0.9], [8.82, 8.51, 7.92], [1.01, 6.57, 9.68], [7.03, 10.59, 2.32], [1.29, 0.62, 5.1]], "O": [[8.8, 9.41, 5.89], [5.04, 8.13, 10.16], [7.19, 10.3, 0.18], [6.03, 2.65, 10.68], [6.19, 6.09, 4.44], [2.06, 5.82, 0.68], [7.75, 4.21, 2.38], [3.34, 1.44, 4.67], [0.26, 0.73, 7.08], [10.63, 4.93, 10.1], [7.43, 6.63, 1.28], [2.64, 1.93, 7.43], [2.18, 9.79, 6.01], [8.28, 7.89, 9.91], [5.25, 1.0, 2.79], [3.27, 8.88, 8.3], [10.7, 7.62, 0.25], [10.27, 2.73, 1.0], [9.55, 3.23, 7.77], [10.1, 9.84, 8.9], [10.45, 5.37, 2.01], [6.48, 10.1, 4.32], [1.23, 4.79, 7.32], [10.73, 5.26, 4.92], [7.41, 10.33, 8.22], [0.17, 8.07, 5.26], [3.51, 4.22, 5.46], [8.73, 1.36, 9.72], [4.8, 6.15, 1.78], [2.96, 6.19, 9.1], [3.17, 0.43, 0.99], [2.73, 10.06, 3.4], [3.14, 3.11, 0.25], [7.02, 4.72, 7.33], [2.09, 3.08, 2.67], [5.42, 5.44, 10.16], [5.1, 3.61, 2.71], [4.38, 3.71, 7.96], [4.27, 8.51, 4.8], [0.26, 7.62, 8.05], [0.18, 0.0, 0.98], [8.55, 7.3, 3.98], [8.33, 1.15, 6.21], [4.95, 6.37, 7.06], [10.62, 0.04, 3.8], [6.04, 2.69, 5.39], [2.74, 8.5, 0.5], [8.29, 3.78, 4.82], [7.99, 4.41, 10.14], [8.83, 6.67, 6.89], [6.36, 8.4, 6.73], [2.46, 6.94, 6.34], [6.61, 2.25, 8.06], [4.75, 0.49, 9.48], [0.75, 2.64, 5.33], [8.09, 1.44, 2.8], [0.77, 8.48, 2.77], [2.0, 10.67, 9.59], [5.92, 8.79, 2.05], [0.78, 2.6, 9.35], [5.05, 0.23, 6.31], [8.82, 9.39, 2.17], [2.37, 6.13, 3.6]], "Sn": [[3.85, 6.54, 0.07], [4.47, 10.57, 4.32], [6.88, 6.44, 6.29], [9.72, 9.02, 4.02], [6.75, 8.27, 0.3], [6.13, 3.96, 9.04], [6.74, 0.92, 9.64], [9.63, 3.12, 9.93], [0.12, 6.47, 6.44], [0.68, 2.74, 7.33], [7.87, 3.02, 6.59], [6.91, 2.83, 3.57], [3.77, 2.16, 1.95], [3.25, 5.28, 7.28], [1.77, 9.92, 1.67], [7.05, 10.41, 6.22], [4.24, 8.25, 6.76], [3.73, 9.74, 10.05], [4.27, 2.29, 6.3]], "Zn": [[6.79, 7.51, 3.17], [0.95, 6.76, 2.0], [9.33, 0.6, 7.93], [9.99, 1.21, 2.24]]}}, "density": {"method": "The volume that VASP's r²SCAN+rVV10 gave after the learned potential's quench.", "known_error": "It was 4% from the measured density (root mean square) in 45 oxide glasses and dense films.", "g_per_cm3": 6.69}, "thermal_conductivity": {"method": "Calculated by the harmonic theory of Allen and Feldman, in r²SCAN+rVV10 without spin, by our plane-wave PAW DFT code. That relaxed the cell's atoms again at its volume, to 0.003 eV/Å, and found its force constants by perturbation theory, at 500 eV and Γ. They were interpolated to 4×4×4 wavevectors, with the long-ranged forces of the Born charges. A mode's diffusivity sums its couplings to the others by the heat flux, and we gave that sum's delta function a Gaussian's standard deviation of 1 meV, which is four spacings of the lower half of the modes. The modes have Bose–Einstein statistics, and the structure is frozen at every temperature. Anharmonicity, the long free paths of sound waves, any electrons' heat and a film's interfaces are left out.", "known_error": "It usually reads low, and it failed its check on films. For about 55 bulk oxide glasses at room temperature, it gave a median 0.8 of the measured value, and 0.65 to 1.1 for eight in ten. About a quarter of those were measured as diffusivities, which we multiplied by our own heat capacities. For 19 oxide and nitride films the median was 0.8 too, but that range was 0.5 to 1.6, and it predicted the changes between one laboratory's films no better than assuming none. In–Zn and In–Ga–Zn oxides read 0.45 to 0.75, and no oxide of Hf or Zr could be checked. Other temperatures are nearly unchecked, and the cold values can be much lower still, as Si₃N₄'s was at 100 K.", "cautions": ["Some of these results are doubtful; see the notes after them."], "at_300_k_w_per_m_k": 0.83, "along_x_y_and_z_at_300_k_w_per_m_k": [0.868, 0.833, 0.788], "by_temperature_w_per_m_k": {"100 K": 0.452, "150 K": 0.601, "200 K": 0.706, "250 K": 0.779, "300 K": 0.83, "400 K": 0.891, "500 K": 0.925, "600 K": 0.945}, "notes_on_the_results": {"cautions": ["In this cell, some interpolated modes away from Γ are imaginary, and are left out."]}}, "dielectric_response": {"method": "Perturbation theory in r²SCAN+rVV10 by our DFT code, on a shifted 2×2×2 mesh, with the ions' part from the harmonic modes at Γ. One soft mode can dominate that part in a cell.", "known_error": "These weren't themselves checked against measurements. In 356 oxide cells both constants were a median 2% above those of a method in VASP, whose static constant erred by about 25% against measured oxides. That one was 1.6 to 1.8 times too high for five of nine films with much La or Zr, and only 0.4 to 0.6 of the four highest measured constants, those of Nb₂O₅, SrTa₂O₆, LaLuO₃ and a bismuth borate.", "electronic_dielectric_constant": 4.43, "static_dielectric_constant": 16.9, "mean_born_charges_e": {"In": 3.32, "O": -2.12, "Sn": 4.11, "Zn": 2.22}}, "notes_on_the_results": {"remarks": ["2 of the 6 melts showed Bragg peaks at first, and ended amorphous only when cooled again, faster."]}, "run_times": ["r²SCAN+rVV10 relaxation, perturbation theory with a field and Allen–Feldman sums in our DFT code (100 atoms): 693 s on 16 vCPUs (AMD EPYC)."]}